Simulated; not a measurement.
{"film": "amorphous InGaZnO₄ (cooled at 270 K/ps)", "defect": "one added H", "method": "Plane-wave PAW DFT in VASP 6.6.1, with the potentials In_d, Ga_d_GW, Zn, O and H, at 450 eV, in a periodic amorphous cell of about 72 metal atoms, made self-consistent at the one k-point (¼, ¼, ¼). Each run begins with a rough one in PBEsol, which in a charged cell gives a BRMIX warning, as it starts from neutral atoms. Every run is a single point at a structure that r²SCAN relaxed in our DFT code, in a cell that a learned potential had quenched. A defect's structure is a minimum from a search about one site. It needn't be the lowest there, nor its charge the stable one. The cell has one defect for about 100 O, and a uniform background cancels any charge. Its O are matched to the perfect film's by the least movement, which also names any vacant site, and a distance from the defect is from the nearest of that site and its H. r²SCAN and LAK are meta-GGAs, and HSE06 is a screened hybrid. A quadrupole coupling, as NMR sees it, is C_Q = eQV_zz/h, where V_zz is the largest principal value in size of the electric field gradient at the nucleus, with the atoms at rest and no spin. η is that tensor's asymmetry, from 0 to 1, and near 1 the sign of C_Q means little. Q is 2.85783 for ²H, −25.58 for ¹⁷O, 772 for ¹¹⁵In, 107 for ⁷¹Ga and 122 for ⁶⁷Zn, in mb (Pyykkö, Mol. Phys. 116, 1328, 2018), the last good to 8%. The cores are frozen, so their polarisation is left out. The atoms described are any H, any hydroxyl's O, the nearest metal to any H on metal and, where electrons are trapped, the nearby metal or pair of metals whose spheres gain most s electrons in r²SCAN. Beside an H, those must also match the metals that hold the electrons in our DFT code. If that leaves no O or no metal, the most changed one is added, which is that within 4 Å whose 1s level the defect moves most, up or down. In, Ga and Zn count as bonded to O within 2.65, 2.35 and 2.5 Å, and to H within 2.45, 2.2 and 2.25, and H to O within 1.3.", "film's_making": "The film is modelled by 8 cubic, periodic and stoichiometric cells of 168 atoms, with no surface and no hydrogen of their own. A learned potential cooled each from a melt, at 270 K/ps from 1,900 to 700 K, at no pressure. r²SCAN relaxed the cells to zero pressure, though a cube keeps a shear stress of about 1 GPa, and aged them: it put a vacancy (neutral, and +2) or a proton at each O, or a hydride beside each metal atom, relaxed, undid that and relaxed again, and kept any form that was over 0.04 eV lower with no O–O or metal–metal bond. A wider search can still find lower ones. A sputtered or ALD film isn't made so, and its structure may differ.", "known_errors": "Against PySCF's r²SCAN with all electrons in 11 small molecules, the gradients at In, Ga and Zn were on average 10 to 12% too small with the usual potentials, and 2 to 4% with semicore ones, which free the next s and p shells. With either they were about 4% too small at O, and 3% too large at H. In four cells of amorphous InGaZnO₄, semicore potentials raised In's by 10%, Ga's by 9% and Zn's by 4%. No value here is corrected for that. In five defects' cells with the usual potentials, a cutoff of 600 eV or four k-points moved an element's in r²SCAN by under 1% on average. No larger cell was tried, and no second code has repeated a film.", "lab_check": "Against seven measured couplings of Zn, Ga and O in crystalline oxides and hydroxides, r²SCAN's median miss was 20%, which misses our bar of 15%, LAK's 20% and HSE06's 18%. r²SCAN's were 20 to 26% too small at three Ga, 43% at the one Zn, and up to 17% too large at three O. With semicore potentials, which we tried afterwards, its median miss was 18%. We found none at In or H, or in a film.", "series": "Quadrupole couplings: added H atoms in amorphous InGaZnO₄ (cooled at 270 K/ps)", "cell": {"name": "cell 6, site 80", "atoms_with_no_defect": "In24 Ga24 Zn24 O96", "side_Å": 12.91, "film's_density_g/cm³": 5.75}, "charge": "−1", "hydrogen_is": "a hydroxyl", "atoms_within_4_Å_of_the_defect_or_described_below,_by_their_numbers_in_this_cell,_xyz_in_Å": "H 168: 0.00 0.00 0.00; O 77: 0.67 -0.62 0.39; O 80: -1.20 1.04 -0.67; Zn 48: -2.58 -0.23 -0.04; In 18: 2.61 0.08 -0.34; In 2: -0.38 -2.48 1.03; O 108: -1.90 -2.03 -0.35; O 157: 0.19 2.80 1.08; Ga 42: -0.45 1.75 2.45; O 160: 1.97 2.10 -1.26; O 124: 2.38 -1.29 -2.00; In 5: -1.81 0.88 -2.73; In 11: -1.31 3.11 -0.42; Ga 31: 1.94 2.86 0.51; O 141: -0.96 -0.98 -3.27; O 72: 2.97 1.55 1.18; Ga 30: -0.88 -0.43 3.51; O 99: 1.62 -3.32 0.40; Zn 52: 1.02 -0.87 -3.49; Ga 46: 1.94 -2.96 -1.39; O 104: 0.74 -2.54 2.85; O 130: -3.58 0.08 1.54; O 115: 3.57 -1.38 0.78; Zn 53: 2.48 -2.29 2.02; O 146: 0.25 -3.31 -2.14", "about_this_form": ["Its H is bonded as at charge +1, and metals nearby trap the two further electrons. Except in Ga-rich films with no In, such forms nearly always lie over their site's form at +1 in HSE06, even with the Fermi level at the conduction edge."], "nuclei": [{"nucleus": "²H of atom 168", "is": "a hydroxyl's H", "neighbours_(and_how_many_O_each_metal_has)": "nearest O at 0.992 and 1.73 Å; its O has In at 2.18 Å (6 O), In at 2.23 Å (6 O)", "C_Q_MHz": {"r²SCAN": 0.212, "LAK": 0.21, "HSE06": 0.213}, "η": {"r²SCAN": 0.12, "LAK": 0.12, "HSE06": 0.12}}, {"nucleus": "¹⁷O of atom 77", "is": "a hydroxyl's O", "neighbours_(and_how_many_O_each_metal_has)": "In at 2.18 Å (6 O), In at 2.23 Å (6 O); H at 0.992 Å", "from_the_defect_Å": 0.99, "in_the_perfect_film": "Ga at 1.82 Å (4 O), Ga at 1.85 Å (5 O)", "moved_from_there_Å": 2.1, "in_the_perfect_film_in_r²SCAN": {"C_Q_MHz": 4.62, "η": 1.0}, "C_Q_MHz": {"r²SCAN": 6.68, "LAK": 6.45, "HSE06": 6.89}, "η": {"r²SCAN": 0.38, "LAK": 0.5, "HSE06": 0.35}}, {"nucleus": "⁷¹Ga of atom 30", "is": "a metal with a share of the trapped electrons", "neighbours": "O at 1.84, 1.96 and 1.99 Å; nearest metal Ga at 2.46 Å", "from_the_defect_Å": 3.64, "in_the_perfect_film": "O at 1.82, 1.85, 1.98, 1.99 and 2.15 Å; nearest metal Ga at 2.81 Å", "moved_from_there_Å": 0.47, "s_electrons_gained_in_r²SCAN": 0.12, "in_the_perfect_film_in_r²SCAN": {"C_Q_MHz": -17.4, "η": 0.61}, "C_Q_MHz": {"r²SCAN": 22.2, "LAK": 23.3, "HSE06": 23.2}, "η": {"r²SCAN": 0.23, "LAK": 0.2, "HSE06": 0.21}}, {"nucleus": "⁷¹Ga of atom 42", "is": "a metal with a share of the trapped electrons", "neighbours": "O at 1.84, 1.91 and 1.95 Å; nearest metal Ga at 2.46 Å", "from_the_defect_Å": 3.04, "in_the_perfect_film": "O at 1.82, 1.82, 1.88 and 1.90 Å; nearest metal Ga at 3.07 Å", "moved_from_there_Å": 0.22, "s_electrons_gained_in_r²SCAN": 0.11, "in_the_perfect_film_in_r²SCAN": {"C_Q_MHz": -19.2, "η": 0.46}, "C_Q_MHz": {"r²SCAN": -30.0, "LAK": -31.4, "HSE06": -31.4}, "η": {"r²SCAN": 0.28, "LAK": 0.27, "HSE06": 0.29}}], "other_atoms_within_4_Å": {"columns": "the atom (and its neighbours), its distance from the defect in Å, C_Q in MHz in the perfect film in r²SCAN, the same here in r²SCAN, LAK and HSE06, and η here in r²SCAN", "rows": ["O 80 (In2Zn) 1.73 3.71 3.11 2.92 3.23 0.61", "Zn 48 (4 O) 2.59 23.6 15.4 15.7 15.7 0.73", "In 18 (6 O, was 5 O) 2.63 214 62 62 66 0.85", "In 2 (6 O, was 5 O) 2.71 -238 247 246 261 0.86", "O 108 (In2Zn2, was In2Zn) 2.80 5.64 4.26 3.99 4.48 0.83", "O 157 (InGa2) 3.01 4.79 5.06 4.71 5.30 0.61", "O 160 (In2Ga2) 3.15 3.53 3.13 2.88 3.33 0.79", "O 124 (In2GaZn, was InGaZn) 3.36 5.24 1.19 1.12 1.21 0.87", "In 5 (6 O) 3.39 -106 -92 -91 -98 0.39", "In 11 (5 O) 3.40 -283 -272 -271 -289 0.59", "Ga 31 (4 O) 3.49 18.4 19.8 19.9 20.5 0.56", "O 141 (In2Zn2) 3.55 -2.62 2.98 2.77 3.15 0.74", "O 72 (In2Ga) 3.56 5.46 5.58 5.15 5.85 0.39", "O 99 (InGaZn2) 3.71 3.04 -3.52 3.44 -3.61 0.98", "Zn 52 (5 O) 3.74 33.4 19.7 20.2 19.8 0.89", "Ga 46 (4 O) 3.80 10.8 -15.4 -15.4 -16.1 0.29", "O 104 (InGaZn, was InGa2Zn) 3.89 -2.58 -3.99 -3.82 -4.17 0.94", "O 130 (InGaZn) 3.90 5.43 5.04 4.70 5.21 0.38", "O 115 (In2Zn) 3.90 4.90 4.91 4.51 5.17 0.38", "Zn 53 (4 O) 3.93 39.4 43.0 43.9 43.3 0.48", "O 146 (InGa2Zn) 3.94 3.45 3.38 3.25 3.49 0.74"]}, "run_times": ["r²SCAN ground state, with core levels and field gradients, in VASP, 2 runs (168 to 169 atoms): 583 to 670 s each on 16 vCPUs (AMD EPYC, Intel Xeon).", "LAK ground state, with core levels and field gradients, in VASP (169 atoms): 842 s on 16 vCPUs (AMD EPYC).", "HSE06 ground state, with core levels and field gradients, in VASP (169 atoms): 2,554 s on 16 vCPUs (Intel Xeon)."]}